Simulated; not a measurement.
{"material": "amorphous Hf₀.₆Si₀.₄O₂ on monolayer WSe₂", "family": "amorphous insulators on monolayer channels", "design": {"channel": "WSe2", "host": "Hf", "guest": "Si", "share": 0.4, "nitrogen": 0}, "what": "one periodic stack of amorphous Hf₀.₆Si₀.₄O₂ and monolayer WSe₂, with two interfaces", "formula": "Hf25W12H8O88Se24Si17", "method": "A stack is periodic, with one perfect trigonal prismatic sheet of 12 formula units between the two faces of a film of the insulator. The film was melted and quenched alone by the learned potential PET-MAD, with every mass set to 25 u, and four hydrogens on each face, which extra anions balance (two H₂O in an oxide). Restraints kept it within 21 Å, the anions apart, and each hydrogen on an anion near its face. That potential, with D3's dispersion, laid the sheet on the film and set the stack's height. Then r²SCAN+rVV10 relaxed its atoms for up to about eight steps at Γ, and r²SCAN at one other k-point lined up the sheet and the film's middle by the potentials at their atoms. The insulator's edges are medians over 6 cells of the glass alone, which PET-MAD quenched and r²SCAN relaxed. They are from PBE0 with 1/ε∞ of exact exchange, in one snapshot of PET-MAD's zero-point and 300 K vibrations. The sheet is cut from the 2H crystal, as r²SCAN+rVV10 relaxes that. Its edges are the free sheet's in HSE06, each moved as spin–orbit coupling moves r²SCAN's. The code is our DFT code, but for the crystal, the spin–orbit shifts and the glass's ε∞, which are VASP's.", "check_against_measurements": {"summary": "This method failed its check, against 20 barriers for holes by photoemission on MoS₂ and WS₂ of one or more layers. A change of insulator was 1.31 eV off (root mean square), where 0.5 was allowed and predicting no change gives 1.28. The values were 1.0 eV off, and the worst, one each of TiO₂ and ZnO, 2.5 eV. Three changes of channel on silica were 0.95 eV off, against 0.57. Six conduction edges by internal photoemission were from 0.4 eV too low to 1.4 eV too high. These figures are from before hydrogen was tethered to the anions in the melt. The channel's gap, which the barrier for electrons subtracts, is unchecked, as are the density, the permittivity and the bonds.", "properties": {}}, "caveats": ["The barriers rest on the dipoles of the film's faces, which the potential and the assumed amount of hydrogen set, and the standard errors leave that out. The potential feels no long-range field, and nothing keeps a film unpolarised. So a stack's barriers are for the film's middle, between faces whose own can differ by 2 eV. An insulator that is grown on a sheet may meet it quite differently, and its screening of the sheet's gap isn't included.", "A stack has a gap if r²SCAN gives it over 0.3 eV at its one k-point. The others are averaged in, and the mean is unsound if they are the majority.", "By our own rule, a cell is partly crystallised if its cations' strongest Bragg peak is over half a perfect crystal's. Glassy ones have 0.15 to 0.4 of it, and some lie between.", "The hybrid's gaps of these glasses can miss those of real films by about 2 eV either way. Silica's is 9.9 eV against a measured 8.9 (Afanas'ev and Stesmans, 2000).", "The quick quench leaves defects in some films, such as molecules of water, or silicon with under four anions."], "this_stack": {"electron_barrier_ev": 1.576, "hole_barrier_ev": 4.024, "r2scan_gap_at_one_k_point_ev": 2.305}, "mean_of_all_stacks": {"electron_barrier_ev": 1.664, "hole_barrier_ev": 3.944, "percent_with_a_gap": 100.0}, "partly_crystallised": false, "strongest_bragg_peak_of_the_cations": 0.193, "closest_pair_across_without_hydrogen": {"atoms": "Se–O", "angstrom": 3.1}, "hydrogens_on_no_anion": 0, "oxygens_with_two_or_more_hydrogens": 2, "silicons_with_under_four_anions": 0, "quench_ps": 14.1, "structure_from_learned_potential": {"lattice_angstrom": [[11.424, 0.0, 0.0], [-5.712, 9.894, 0.0], [0.0, 0.0, 26.161]], "sites_fractional": [["W", 0.1744, 0.642, 0.0623], ["Se", 0.8421, 0.3071, 0.0008], ["Se", 0.84, 0.3073, 0.1263], ["W", 0.3404, 0.975, 0.0618], ["Se", 0.0068, 0.6405, 0.9988], ["Se", 0.0078, 0.6425, 0.1259], ["W", 0.1743, 0.1415, 0.062], ["Se", 0.8408, 0.8075, 0.998], ["Se", 0.8411, 0.8083, 0.1253], ["W", 0.3408, 0.4749, 0.0623], ["Se", 0.0083, 0.1426, 0.9985], ["Se", 0.007, 0.1396, 0.1259], ["W", 0.5063, 0.8068, 0.0613], ["Se", 0.1736, 0.4743, 0.9991], ["Se", 0.1751, 0.476, 0.1263], ["W", 0.5067, 0.3082, 0.0622], ["Se", 0.174, 0.9753, 0.998], ["Se", 0.1742, 0.975, 0.1256], ["W", 0.6737, 0.6414, 0.062], ["Se", 0.3408, 0.3085, 0.9983], ["Se", 0.3403, 0.308, 0.1258], ["W", 0.8417, 0.9742, 0.0614], ["Se", 0.507, 0.6403, 0.9979], ["Se", 0.5075, 0.6422, 0.1256], ["W", 0.6732, 0.1405, 0.0624], ["Se", 0.3399, 0.808, 0.9981], ["Se", 0.3415, 0.8092, 0.1254], ["W", 0.8407, 0.475, 0.0628], ["Se", 0.5082, 0.1422, 0.9984], ["Se", 0.5066, 0.1413, 0.1256], ["W", 0.0078, 0.8085, 0.0619], ["Se", 0.6745, 0.4745, 0.9989], ["Se", 0.6734, 0.475, 0.1258], ["W", 0.0087, 0.3078, 0.0634], ["Se", 0.6742, 0.975, 0.9982], ["Se", 0.6739, 0.9725, 0.1239], ["O", 0.702, 0.057, 0.8651], ["Hf", 0.4755, 0.3615, 0.5317], ["O", 0.9062, 0.5668, 0.5624], ["O", 0.3328, 0.9857, 0.6913], ["Si", 0.9706, 0.0338, 0.7635], ["O", 0.8701, 0.017, 0.8097], ["Hf", 0.4554, 0.6716, 0.643], ["Si", 0.2357, 0.2409, 0.6252], ["O", 0.7152, 0.2503, 0.2988], ["O", 0.3907, 0.9756, 0.4928], ["Hf", 0.8015, 0.3708, 0.5737], ["Hf", 0.7953, 0.0142, 0.6514], ["Si", 0.3316, 0.9073, 0.6384], ["Si", 0.0205, 0.4711, 0.4643], ["O", 0.175, 0.8316, 0.6201], ["O", 0.8876, 0.2224, 0.6736], ["O", 0.1822, 0.0843, 0.634], ["Hf", 0.2192, 0.8159, 0.4461], ["Si", 0.7435, 0.2166, 0.6869], ["O", 0.2058, 0.7918, 0.3715], ["Si", 0.5925, 0.956, 0.43], ["Si", 0.7122, 0.9494, 0.8264], ["O", 0.7483, 0.4031, 0.3912], ["O", 0.7405, 0.0642, 0.5827], ["O", 0.272, 0.5894, 0.8046], ["Hf", 0.9513, 0.7074, 0.5076], ["O", 0.6623, 0.817, 0.6563], ["O", 0.1618, 0.2775, 0.5772], ["O", 0.2208, 0.4117, 0.3894], ["O", 0.6494, 0.4684, 0.4811], ["O", 0.4349, 0.0098, 0.5975], ["O", 0.277, 0.1616, 0.8577], ["Si", 0.651, 0.089, 0.2903], ["Hf", 0.2614, 0.4642, 0.5311], ["Hf", 0.7213, 0.8575, 0.3304], ["O", 0.3317, 0.6502, 0.5014], ["O", 0.2437, 0.0197, 0.4345], ["Si", 0.666, 0.6789, 0.8245], ["O", 0.6311, 0.404, 0.5785], ["O", 0.6418, 0.0515, 0.6878], ["O", 0.9344, 0.603, 0.3186], ["Si", 0.3464, 0.0888, 0.4844], ["O", 0.0128, 0.7624, 0.4287], ["O", 0.7022, 0.9174, 0.4068], ["O", 0.0884, 0.3899, 0.4892], ["Hf", 0.9727, 0.6718, 0.6348], ["O", 0.5987, 0.9074, 0.7821], ["O", 0.7499, 0.0386, 0.3147], ["O", 0.7778, 0.5753, 0.6654], ["O", 0.9423, 0.7916, 0.579], ["O", 0.5672, 0.8985, 0.4905], ["O", 0.073, 0.9734, 0.7689], ["O", 0.0323, 0.4765, 0.4013], ["O", 0.6347, 0.112, 0.4274], ["O", 0.9727, 0.5604, 0.8071], ["O", 0.2617, 0.819, 0.7676], ["Hf", 0.4627, 0.9197, 0.7385], ["Hf", 0.9911, 0.7772, 0.3531], ["Hf", 0.0683, 0.3997, 0.639], ["Hf", 0.6534, 0.6101, 0.4344], ["O", 0.3024, 0.1412, 0.5345], ["O", 0.2568, 0.537, 0.6108], ["O", 0.0656, 0.1976, 0.7593], ["O", 0.1346, 0.8663, 0.5143], ["O", 0.5277, 0.7531, 0.3278], ["O", 0.5013, 0.09, 0.7727], ["O", 0.871, 0.9663, 0.7142], ["O", 0.8306, 0.0752, 0.4838], ["Hf", 0.5838, 0.4105, 0.6537], ["O", 0.2436, 0.6027, 0.3289], ["Si", 0.138, 0.4659, 0.3569], ["Hf", 0.7599, 0.7333, 0.6951], ["Hf", 0.0968, 0.9768, 0.5694], ["O", 0.8089, 0.3892, 0.8999], ["O", 0.5656, 0.6832, 0.4755], ["O", 0.7911, 0.7538, 0.3834], ["Hf", 0.5666, 0.0215, 0.5486], ["Hf", 0.1433, 0.8827, 0.7218], ["Si", 0.1743, 0.0711, 0.3881], ["O", 0.6859, 0.8115, 0.855], ["O", 0.1837, 0.3013, 0.6723], ["O", 0.4479, 0.5122, 0.5537], ["O", 0.9412, 0.0329, 0.6042], ["O", 0.4948, 0.983, 0.3061], ["O", 0.506, 0.5876, 0.8126], ["Hf", 0.8756, 0.9449, 0.452], ["O", 0.4859, 0.483, 0.3965], ["O", 0.0268, 0.0445, 0.4056], ["Si", 0.3872, 0.5728, 0.7753], ["O", 0.1428, 0.9721, 0.3406], ["O", 0.3156, 0.4121, 0.758], ["O", 0.5288, 0.3027, 0.7172], ["O", 0.4718, 0.233, 0.466], ["O", 0.818, 0.7613, 0.4842], ["O", 0.7398, 0.7093, 0.7685], ["O", 0.5125, 0.782, 0.5725], ["Hf", 0.1324, 0.6105, 0.7662], ["O", 0.3939, 0.8159, 0.662], ["O", 0.6266, 0.3423, 0.8115], ["O", 0.7018, 0.2883, 0.6423], ["O", 0.6554, 0.2137, 0.5293], ["O", 0.0145, 0.3706, 0.3196], ["O", 0.8643, 0.3982, 0.4848], ["Si", 0.5898, 0.2497, 0.7613], ["Hf", 0.7944, 0.4827, 0.8408], ["O", 0.7304, 0.6077, 0.8589], ["O", 0.0721, 0.6838, 0.7067], ["Si", 0.3313, 0.3756, 0.4113], ["O", 0.0199, 0.0349, 0.5117], ["O", 0.2856, 0.229, 0.3852], ["Hf", 0.9391, 0.1462, 0.5451], ["O", 0.5517, 0.5679, 0.6668], ["O", 0.3242, 0.3715, 0.4749], ["O", 0.9655, 0.4894, 0.6407], ["Hf", 0.6728, 0.2957, 0.452], ["O", 0.7414, 0.2811, 0.7413], ["O", 0.1129, 0.4412, 0.7213], ["O", 0.4242, 0.6686, 0.7241], ["O", 0.4362, 0.8557, 0.4105], ["O", 0.9509, 0.3182, 0.5755], ["O", 0.8826, 0.8344, 0.2989], ["O", 0.6998, 0.855, 0.2409], ["O", 0.9646, 0.8179, 0.6817], ["O", 0.091, 0.6298, 0.4817], ["Si", 0.4923, 0.7373, 0.5125], ["Hf", 0.379, 0.7987, 0.3382], ["Si", 0.1694, 0.3352, 0.7326], ["O", 0.3966, 0.317, 0.6168], ["Hf", 0.8644, 0.4109, 0.3342], ["O", 0.6541, 0.066, 0.2273], ["H", 0.6825, 0.9282, 0.2302], ["H", 0.6343, 0.7744, 0.2233], ["H", 0.925, 0.8799, 0.2676], ["H", 0.7233, 0.1443, 0.2097], ["H", 0.3368, 0.2427, 0.8392], ["H", 0.798, 0.3001, 0.898], ["H", 0.6198, 0.0595, 0.8598], ["H", 0.2172, 0.1004, 0.832]]}, "structure_after_r2scan": {"lattice_angstrom": [[11.424, 0.0, 0.0], [-5.712, 9.894, 0.0], [0.0, 0.0, 26.161]], "sites_fractional": [["W", 0.1593, 0.5841, 0.0602], ["Se", 0.8263, 0.2501, 0.9972], ["Se", 0.8262, 0.251, 0.1234], ["W", 0.3261, 0.9176, 0.0597], ["Se", 0.993, 0.5849, 0.9965], ["Se", 0.9928, 0.5843, 0.1241], ["W", 0.1593, 0.0843, 0.0599], ["Se", 0.8263, 0.7505, 0.996], ["Se", 0.8257, 0.7511, 0.1239], ["W", 0.3261, 0.4175, 0.06], ["Se", 0.993, 0.0843, 0.9959], ["Se", 0.9924, 0.0832, 0.124], ["W", 0.4922, 0.7501, 0.0594], ["Se", 0.1592, 0.4174, 0.9962], ["Se", 0.1599, 0.4176, 0.124], ["W", 0.4923, 0.2508, 0.0598], ["Se", 0.159, 0.9174, 0.9962], ["Se", 0.1599, 0.9178, 0.1238], ["W", 0.6592, 0.5843, 0.0599], ["Se", 0.3258, 0.2509, 0.9959], ["Se", 0.326, 0.2508, 0.1238], ["W", 0.8262, 0.9174, 0.0596], ["Se", 0.4927, 0.5836, 0.9957], ["Se", 0.4928, 0.5846, 0.1237], ["W", 0.658, 0.0833, 0.0598], ["Se", 0.3253, 0.7504, 0.9959], ["Se", 0.3265, 0.7512, 0.1237], ["W", 0.826, 0.4184, 0.0601], ["Se", 0.4926, 0.0844, 0.9957], ["Se", 0.4918, 0.0841, 0.1236], ["W", 0.9928, 0.751, 0.0603], ["Se", 0.6592, 0.4179, 0.9962], ["Se", 0.6588, 0.4174, 0.1239], ["W", 0.9937, 0.2503, 0.0603], ["Se", 0.6592, 0.9173, 0.9956], ["Se", 0.6586, 0.9165, 0.1227], ["O", 0.704, 0.0692, 0.867], ["Hf", 0.4781, 0.3752, 0.5334], ["O", 0.9098, 0.5814, 0.5634], ["O", 0.3399, 0.0059, 0.6916], ["Si", 0.9688, 0.0465, 0.7635], ["O", 0.8696, 0.0308, 0.8099], ["Hf", 0.4568, 0.6852, 0.6438], ["Si", 0.238, 0.2568, 0.6272], ["O", 0.7197, 0.2617, 0.299], ["O", 0.3945, 0.9883, 0.494], ["Hf", 0.8029, 0.386, 0.575], ["Hf", 0.7959, 0.0283, 0.6512], ["Si", 0.3358, 0.9248, 0.6392], ["Si", 0.0213, 0.4818, 0.4658], ["O", 0.178, 0.8544, 0.6216], ["O", 0.8888, 0.2366, 0.6739], ["O", 0.1833, 0.1, 0.6375], ["Hf", 0.2209, 0.8268, 0.4487], ["Si", 0.7451, 0.2309, 0.688], ["O", 0.2115, 0.8026, 0.3748], ["Si", 0.602, 0.9704, 0.4305], ["Si", 0.712, 0.9626, 0.8276], ["O", 0.7529, 0.4144, 0.3922], ["O", 0.7443, 0.0795, 0.5824], ["O", 0.2744, 0.6106, 0.8054], ["Hf", 0.9526, 0.7223, 0.5092], ["O", 0.6626, 0.8313, 0.6565], ["O", 0.1663, 0.2915, 0.5782], ["O", 0.2213, 0.4216, 0.3918], ["O", 0.652, 0.4816, 0.4818], ["O", 0.4405, 0.0249, 0.5982], ["O", 0.3212, 0.21, 0.8209], ["Si", 0.6555, 0.1001, 0.2907], ["Hf", 0.2647, 0.4815, 0.5328], ["Hf", 0.7278, 0.8705, 0.3309], ["O", 0.3347, 0.6674, 0.5017], ["O", 0.2448, 0.0315, 0.4371], ["Si", 0.6667, 0.692, 0.8258], ["O", 0.6342, 0.4208, 0.5799], ["O", 0.6429, 0.0657, 0.6883], ["O", 0.9391, 0.6155, 0.3199], ["Si", 0.3486, 0.101, 0.4864], ["O", 0.0165, 0.7783, 0.4308], ["O", 0.7111, 0.9297, 0.4083], ["O", 0.0899, 0.4015, 0.4913], ["Hf", 0.9726, 0.6858, 0.6364], ["O", 0.5989, 0.9196, 0.7829], ["O", 0.7531, 0.0509, 0.3175], ["O", 0.779, 0.5909, 0.6655], ["O", 0.943, 0.8061, 0.58], ["O", 0.5759, 0.914, 0.4911], ["O", 0.0706, 0.9859, 0.7687], ["O", 0.033, 0.4858, 0.4029], ["O", 0.6419, 0.1261, 0.4287], ["O", 0.9747, 0.5837, 0.8065], ["O", 0.2628, 0.8386, 0.7677], ["Hf", 0.4654, 0.9374, 0.7396], ["Hf", 0.9942, 0.7892, 0.3547], ["Hf", 0.0679, 0.4158, 0.6405], ["Hf", 0.6564, 0.6235, 0.4352], ["O", 0.3054, 0.1531, 0.5368], ["O", 0.2563, 0.5519, 0.6109], ["O", 0.0646, 0.2102, 0.7586], ["O", 0.1375, 0.8786, 0.5167], ["O", 0.5344, 0.7673, 0.3298], ["O", 0.5092, 0.1068, 0.7736], ["O", 0.8693, 0.979, 0.7142], ["O", 0.8388, 0.0935, 0.4841], ["Hf", 0.5863, 0.4255, 0.6557], ["O", 0.2478, 0.6145, 0.3314], ["Si", 0.1408, 0.4773, 0.3586], ["Hf", 0.76, 0.748, 0.6963], ["Hf", 0.1001, 0.9906, 0.5723], ["O", 0.8361, 0.4138, 0.9011], ["O", 0.5654, 0.6936, 0.4764], ["O", 0.7938, 0.7594, 0.383], ["Hf", 0.57, 0.0362, 0.5484], ["Hf", 0.1476, 0.9023, 0.721], ["Si", 0.1794, 0.083, 0.3895], ["O", 0.6867, 0.825, 0.8557], ["O", 0.188, 0.3215, 0.6734], ["O", 0.4491, 0.5255, 0.5558], ["O", 0.9453, 0.05, 0.6054], ["O", 0.4992, 0.9954, 0.3073], ["O", 0.507, 0.6031, 0.8127], ["Hf", 0.8839, 0.9615, 0.4541], ["O", 0.4878, 0.4956, 0.3981], ["O", 0.0311, 0.0564, 0.406], ["Si", 0.3868, 0.5887, 0.7764], ["O", 0.1509, 0.9832, 0.3426], ["O", 0.3111, 0.426, 0.7613], ["O", 0.5382, 0.3259, 0.721], ["O", 0.4736, 0.2449, 0.4677], ["O", 0.8189, 0.7749, 0.4848], ["O", 0.7407, 0.723, 0.7695], ["O", 0.5136, 0.7966, 0.5729], ["Hf", 0.1344, 0.6306, 0.7667], ["O", 0.3939, 0.8297, 0.6626], ["O", 0.6408, 0.3579, 0.8152], ["O", 0.7029, 0.3028, 0.6436], ["O", 0.6563, 0.2289, 0.5306], ["O", 0.0184, 0.3829, 0.3206], ["O", 0.8655, 0.4094, 0.4863], ["Si", 0.5967, 0.2676, 0.7645], ["Hf", 0.8032, 0.5018, 0.845], ["O", 0.7297, 0.6211, 0.8608], ["O", 0.0798, 0.7024, 0.7053], ["Si", 0.3338, 0.3876, 0.4133], ["O", 0.0237, 0.0476, 0.5136], ["O", 0.2901, 0.2413, 0.3871], ["Hf", 0.9446, 0.1636, 0.5458], ["O", 0.5533, 0.5825, 0.6683], ["O", 0.3271, 0.3845, 0.4769], ["O", 0.9631, 0.5026, 0.6423], ["Hf", 0.6749, 0.3084, 0.453], ["O", 0.7462, 0.2961, 0.7423], ["O", 0.1109, 0.4563, 0.7229], ["O", 0.4224, 0.679, 0.7238], ["O", 0.4474, 0.8698, 0.4109], ["O", 0.9529, 0.3332, 0.5771], ["O", 0.8945, 0.8537, 0.3006], ["O", 0.7102, 0.8694, 0.2438], ["O", 0.9648, 0.8316, 0.6828], ["O", 0.0906, 0.6403, 0.483], ["Si", 0.496, 0.7529, 0.5129], ["Hf", 0.3853, 0.8113, 0.3396], ["Si", 0.1675, 0.3508, 0.7337], ["O", 0.3989, 0.3311, 0.619], ["Hf", 0.8682, 0.4229, 0.3346], ["O", 0.6582, 0.0702, 0.2284], ["H", 0.6859, 0.9363, 0.2308], ["H", 0.6641, 0.7897, 0.2227], ["H", 0.9383, 0.9009, 0.2696], ["H", 0.7272, 0.1445, 0.2089], ["H", 0.3298, 0.2881, 0.8032], ["H", 0.8191, 0.323, 0.9055], ["H", 0.6242, 0.0768, 0.8635], ["H", 0.2311, 0.1388, 0.8129]]}, "definitions": "The barrier for holes is the channel's valence edge less the insulator's, and that for electrons is the insulator's conduction edge less the channel's. By our own rule, the glass's valence edge passes over one filled level for every 20 anions, which in oxides usually puts it 0.2 to 0.7 eV under the highest, and with nitrogen can put it further. Its conduction edge passes over up to as many empty levels that are spread over fewer than ten atoms.", "run_times": ["r²SCAN and HSE06 on the channel in our DFT code, 2 runs (3 to 12 atoms): 24 to 45 s each on 16 vCPUs (AMD EPYC, Intel Xeon).", "melt, quench and vibrations of the glass with PET-MAD, 6 runs (105 atoms): 1,187 to 1,259 s each on 4 vCPUs (Intel Xeon).", "r²SCAN relaxation of the glass in our DFT code, 6 runs (105 atoms): 178 to 429 s each on 16 vCPUs (AMD EPYC, Intel Xeon).", "levels of the glass in our DFT code, once with HSE06 and twice with dielectric-dependent PBE0, 6 runs (105 atoms): 356 to 573 s each on 16 vCPUs (AMD EPYC, Intel Xeon).", "melt and quench of the film with PET-MAD, 16 runs (138 atoms): 2,014 to 2,903 s each on 4 vCPUs (AMD EPYC).", "relaxation of the sheet on the film with PET-MAD and D3, 16 runs (174 atoms): 457 to 804 s each on 4 vCPUs (AMD EPYC).", "r²SCAN+rVV10 relaxation of the stack in our DFT code, 16 runs (174 atoms): 129 to 276 s each on 16 vCPUs (AMD EPYC, Intel Xeon)."]}